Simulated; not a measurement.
{"formula": "BaZnP2O7", "space_group": "P-1", "property": "the electronic and static permittivities, Born charges and optical vibrations at Γ", "method": {"name": "the dielectric response, starting from the crystal as relaxed in PBE0", "program": "our DFT code", "run_in": "PBE0", "as_run": ["Our DFT code calculated the response to a field and the vibrations at Γ by perturbation theory in PBE0, for the relaxed crystal. The force constants come from a coarser k-mesh than usual, and are corrected by the change that r²SCAN shows between the two."], "by_quantity": ["birefringence: PBE0, of the electrons alone, at long wavelengths; in size", "refractive index: PBE0, of the electrons alone, at long wavelengths"], "in_general": "Perturbation theory gives the electronic permittivity and, except in most magnets, the Born charges. Where it can't take the ground state's functional, another stands in. Harmonic vibrations give the ions' part. Against measurements, r²SCAN's electronic permittivity was typically 5% off (HSE06's 2%), at worst 31% high or 66% low, and the top frequency 3%. Across 120 crystals, r²SCAN's static permittivity was typically 4% off below 20, and 21% above. Our DFT code gives the electrons' response and force constants. A repeat uses VASP. Our own scripts take slopes where runs give only forces or Berry phases, impose symmetry and sum rules, find the modes, and apply Gonze and Lee's formulas."}, "notes": ["Our DFT code calculated the response to a field and the vibrations at Γ by perturbation theory in PBE0, for the relaxed crystal. The force constants come from a coarser k-mesh than usual, and are corrected by the change that r²SCAN shows between the two."], "values": {"electronic_permittivity": 2.71, "static_permittivity": 9.0, "refractive_index": 1.647, "birefringence": 0.051, "lowest_optical_vibration_at_Γ_in_cm⁻¹": 56, "highest_vibration_at_Γ_without_the_longitudinal_shift_in_cm⁻¹": 1237, "highest_vibration_at_Γ_with_the_longitudinal_shift_in_cm⁻¹": 1275}, "structure": {"cell": {"a": 5.325, "b": 7.493, "c": 7.599, "alpha": 102.76, "beta": 93, "gamma": 94.16}, "sites": [["Ba", "2i", 0.1991, 0.2806, 0.4347], ["Zn", "2i", 0.1997, 0.11, 0.894], ["P", "2i", 0.3001, 0.7684, 0.2828], ["P", "2i", 0.2953, 0.6936, 0.8971], ["O", "2i", 0.0755, 0.886, 0.2958], ["O", "2i", 0.1152, 0.8478, 0.9037], ["O", "2i", 0.2115, 0.5316, 0.7489], ["O", "2i", 0.2696, 0.6326, 0.0855], ["O", "2i", 0.2962, 0.6514, 0.4203], ["O", "2i", 0.4308, 0.2308, 0.105], ["O", "2i", 0.4499, 0.1159, 0.7037]], "relaxed_in": "PBE0", "starting_structure": "a measured one from the Crystallography Open Database"}, "notes_on_the_results": {"notes": ["Electronic permittivity ε∞, with the ions held: principal values of 2.62, 2.73 and 2.79, with a mean of 2.71. Well below the gap and above the vibrations, the mean gives a refractive index of 1.647, and the birefringence is 0.051.", "Born charges in e, as means over directions, with their range over an element's sites: Ba +2.77, Zn +2.27, P +3.42 to +3.47, O −1.80 to −1.64.", "Static permittivity, with the ions free and the cell held: principal values of 7.23, 9.18 and 10.6, with a mean of 9.01. Of the 6.30 that the ions add to the mean, 1.18 comes from the vibration at 106 cm⁻¹ (kinetic energy 62% O, 15% P and 14% Ba), 1.01 from that at 133 cm⁻¹ (45% O, 35% Ba and 13% P) and 0.80 from that at 72 cm⁻¹ (48% Ba, 24% O and 22% Zn). The polar vibrations' mean frequency, weighted by what each adds and taken over inverse squares, is 117 cm⁻¹.", "Optical vibrations at Γ, without the longitudinal shift, run from 56 to 1237 cm⁻¹, and number 63. The lowest one's kinetic energy is 34% Ba, 32% Zn and 25% O, and the highest one's 57% O and 43% P. With the field that a long polar wave brings, the highest frequency in any direction is 1275 cm⁻¹."]}, "run_times": {"this_calculation": ["Our DFT code, PBE0 DFPT Γ-point phonons with their ground state (22 atoms, 18 k-points): 85 min on 16 vCPUs (AMD EPYC).", "Our DFT code, r²SCAN DFPT Γ-point phonons with their ground state, 2 runs (22 atoms): 42 s (18 k-points) and 52 s (36 k-points) on 16 vCPUs.", "Our DFT code, PBE0 single point (22 atoms, 12 k-points): 47 s on 16 vCPUs (AMD EPYC).", "Our DFT code, PBE0 DFPT permittivity and Born charges with their ground state (22 atoms, 12 k-points): 5.1 min on 16 vCPUs (Intel Xeon).", "Together these used 25 vCPU-hours."]}}